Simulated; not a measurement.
{"formula": "Zn(BF4)2", "space_group": "C2/m", "property": "infrared spectrum", "method": {"name": "r²SCAN+rVV10, from the harmonic vibrations at Γ and the Born charges, with the response to a field in r²SCAN", "program": "dft", "known_error": "In our tests of r²SCAN on 200 measured infrared and Raman lines of 41 crystals, half of the frequencies were within 1.6% and nine in ten within 7%, soft ones worst, but no intensity was compared with a measurement."}, "notes": ["By symmetry, the optical modes are 9Ag + 6Bg, seen in Raman spectra alone; and 6Au + 9Bu, seen in infrared spectra alone.", "Only a few kinds of bond are examined in naming a mode's motion, so it may also stretch others.", "The lines are at their harmonic, transverse frequencies. Stability away from Γ wasn't calculated. Intensities are areas, averaged over directions and for a mole of the formula as it's written. A relative one has the largest as 100, and is null where symmetry forbids the line. Brackets give the direction of the field that is absorbed. Only the main shares of the kinetic energy are given.", "The remaining notes are on the crystal's structure and ground state.", "The gap of a halide in r²SCAN+rVV10 is typically 25 to 35% too narrow, by our tests."], "caution": "The crystal's structure or ground state is in some doubt; see the notes after the results.", "structure": {"cell": {"a": 9.294, "b": 5.84, "c": 4.668, "beta": 101.31}, "sites": [["Zn", "2a", 0, 0, 0], ["B", "4i", 0.1982, 0, 0.6658], ["F", "4i", 0.1616, 0, 0.3547], ["F", "4i", 0.3445, 0, 0.7566], ["F", "8j", 0.127, 0.1904, 0.7709]], "relaxed_in": "r²SCAN+rVV10", "starting_structure": "a calculated one from the Alexandria database"}, "values": {"infrared_active_lines": 15, "strongest_line_cm-1": 956, "its_intensity_km_per_mol": 1517, "total_intensity_km_per_mol": 4180, "highest_polar_longitudinal_frequency_cm-1": 1338, "lines": [{"frequency_cm-1": 35, "symmetry": "Au (∥ b)", "relative_intensity": 2, "raman_active": false, "kinetic_energy": "Zn 57%, F 38%"}, {"frequency_cm-1": 89, "symmetry": "Bg", "relative_intensity": null, "raman_active": true, "kinetic_energy": "F 96%", "motion": "turns BF₄ groups"}, {"frequency_cm-1": 102, "symmetry": "Ag", "relative_intensity": null, "raman_active": true, "kinetic_energy": "F 96%", "motion": "turns BF₄ groups"}, {"frequency_cm-1": 121, "symmetry": "Au (∥ b)", "relative_intensity": 0, "raman_active": false, "kinetic_energy": "F 97%", "motion": "turns BF₄ groups"}, {"frequency_cm-1": 130, "symmetry": "Bg", "relative_intensity": null, "raman_active": true, "kinetic_energy": "F 95%"}, {"frequency_cm-1": 149, "symmetry": "Bu (⊥ b)", "relative_intensity": 2, "raman_active": false, "kinetic_energy": "F 82%, Zn 17%", "motion": "turns BF₄ groups"}, {"frequency_cm-1": 153, "symmetry": "Ag", "relative_intensity": null, "raman_active": true, "kinetic_energy": "F 92%", "motion": "shifts BF₄ groups"}, {"frequency_cm-1": 184, "symmetry": "Bg", "relative_intensity": null, "raman_active": true, "kinetic_energy": "F 93%", "motion": "turns BF₄ groups"}, {"frequency_cm-1": 214, "symmetry": "Ag", "relative_intensity": null, "raman_active": true, "kinetic_energy": "F 88%", "motion": "shifts BF₄ groups"}, {"frequency_cm-1": 228, "symmetry": "Au (∥ b)", "relative_intensity": 0, "raman_active": false, "kinetic_energy": "F 85%", "motion": "turns BF₄ groups"}, {"frequency_cm-1": 231, "symmetry": "Bu (⊥ b)", "relative_intensity": 10, "raman_active": false, "kinetic_energy": "Zn 53%, F 46%"}, {"frequency_cm-1": 271, "symmetry": "Bu (⊥ b)", "relative_intensity": 9, "raman_active": false, "kinetic_energy": "Zn 66%, F 32%", "motion": "stretches Zn–F"}, {"frequency_cm-1": 319, "symmetry": "Bg", "relative_intensity": null, "raman_active": true, "kinetic_energy": "F 100%", "motion": "bends BF₄ groups"}, {"frequency_cm-1": 334, "symmetry": "Au (∥ b)", "relative_intensity": 0, "raman_active": false, "kinetic_energy": "F 100%", "motion": "bends BF₄ groups"}, {"frequency_cm-1": 395, "symmetry": "Ag", "relative_intensity": null, "raman_active": true, "kinetic_energy": "F 100%", "motion": "bends BF₄ groups"}, {"frequency_cm-1": 441, "symmetry": "Bu (⊥ b)", "relative_intensity": 5, "raman_active": false, "kinetic_energy": "F 93%", "motion": "bends BF₄ groups"}, {"frequency_cm-1": 491, "symmetry": "Au (∥ b)", "relative_intensity": 2, "raman_active": false, "kinetic_energy": "F 93%", "motion": "bends BF₄ groups"}, {"frequency_cm-1": 500, "symmetry": "Bg", "relative_intensity": null, "raman_active": true, "kinetic_energy": "F 96%", "motion": "bends BF₄ groups"}, {"frequency_cm-1": 501, "symmetry": "Bu (⊥ b)", "relative_intensity": 2, "raman_active": false, "kinetic_energy": "F 89%", "motion": "bends BF₄ groups"}, {"frequency_cm-1": 511, "symmetry": "Ag", "relative_intensity": null, "raman_active": true, "kinetic_energy": "F 91%", "motion": "bends BF₄ groups"}, {"frequency_cm-1": 576, "symmetry": "Bu (⊥ b)", "relative_intensity": 3, "raman_active": false, "kinetic_energy": "F 92%", "motion": "bends BF₄ groups"}, {"frequency_cm-1": 590, "symmetry": "Ag", "relative_intensity": null, "raman_active": true, "kinetic_energy": "F 94%", "motion": "bends BF₄ groups"}, {"frequency_cm-1": 760, "symmetry": "Bu (⊥ b)", "relative_intensity": 5, "raman_active": false, "kinetic_energy": "F 98%", "motion": "stretches B–F symmetrically"}, {"frequency_cm-1": 765, "symmetry": "Ag", "relative_intensity": null, "raman_active": true, "kinetic_energy": "F 98%", "motion": "stretches B–F symmetrically"}, {"frequency_cm-1": 932, "symmetry": "Au (∥ b)", "relative_intensity": 58, "raman_active": false, "kinetic_energy": "B 77%, F 23%", "motion": "stretches B–F antisymmetrically"}, {"frequency_cm-1": 932, "symmetry": "Ag", "relative_intensity": null, "raman_active": true, "kinetic_energy": "B 84%, F 16%", "motion": "stretches B–F antisymmetrically"}, {"frequency_cm-1": 954, "symmetry": "Bg", "relative_intensity": null, "raman_active": true, "kinetic_energy": "B 79%, F 21%", "motion": "stretches B–F antisymmetrically"}, {"frequency_cm-1": 956, "symmetry": "Bu (⊥ b)", "relative_intensity": 100, "raman_active": false, "kinetic_energy": "B 83%, F 17%", "motion": "stretches B–F antisymmetrically"}, {"frequency_cm-1": 1225, "symmetry": "Ag", "relative_intensity": null, "raman_active": true, "kinetic_energy": "B 76%, F 24%", "motion": "stretches B–F antisymmetrically"}, {"frequency_cm-1": 1238, "symmetry": "Bu (⊥ b)", "relative_intensity": 78, "raman_active": false, "kinetic_energy": "B 76%, F 24%", "motion": "stretches B–F antisymmetrically"}]}, "ground_state": {"method": "r²SCAN+rVV10", "program": "dft", "energy_above_hull_meV_per_atom": 42, "magnetic_order": "none"}, "notes_on_the_results": {"notes": ["The Born charges, as means over directions and each element's atoms, are 2.21 for Zn, 2.29 for B and −0.85 for F. A line's dipole needn't follow from the mean Born charges, since their principal values run from 1.67 to 2.62 for Zn and from −1.75 to −0.49 for F.", "The remaining notes are on the crystal's structure and ground state.", "The crystal lies 42 meV per atom above another structure of this formula, one from our own calculations in space group P-3."]}, "run_times": {"this_property": ["r²SCAN+rVV10 finite-difference Γ-point phonons with their ground state (11 atoms, 72 k-points): 26 s on 16 vCPUs (Intel Xeon).", "r²SCAN DFPT permittivity and Born charges with their ground state (11 atoms, 72 k-points, further k-points of its own for the field's response): 8 s on 16 vCPUs (Intel Xeon).", "Together these used 9.1 vCPU-minutes."]}}